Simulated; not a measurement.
{"material": "amorphous Si₄₀Al₃₃Hf₂₇ oxide", "family": "amorphous high-κ oxides", "design": {"base": "Al", "second": "Si", "second_percent": 40, "third": "Hf", "third_percent": 27, "fourth": null, "fourth_percent": 0, "nitrogen": 0}, "nominal_atomic_percent": {"Al": 11.64, "Hf": 9.52, "O": 64.73, "Si": 14.11}, "method": "One cell of this glass, which learned potentials quenched from the melt and DFT then relaxed. One cell's values scatter about the glass's. Springs kept the hot anions from pairing. So fast a quench leaves more disorder than a real glass has, and the composition may really crystallise or unmix. VASP then calculated the cells in r²SCAN+rVV10 at one k-point, without spin. A cell counts as relaxed if no force is over 0.15 eV/Å. A learned potential proposes how the ions follow a strain or a field, and directions in which it slides are pinned. That can leave one cell's modulus a fifth too high. The moduli are Voigt's averages, an upper bound. Neighbours are counted within 1.32 times the cation's usual distance to its three nearest anions, and their means are over the cations. The mean bond length averages each kind of bond's median. The formation energy is from the elements' crystals and molecules, whose runs had their own cutoff and k-meshes, with no correction. The electrons' responses are plain r²SCAN's. The spectrum is of independent electrons on a finer mesh, with the empty bands raised by HSE06's shift. Tauc's line is fitted where α is 30,000 to 200,000 per cm, and no gap is given where it ends well below the cells' lowest transitions. The index is at 633 nm, from ε∞ in a finite field, with that spectrum's dispersion.", "check_against_measurements": {"summary": "Against measurements on dense films and bulk glasses of oxides and oxynitrides, this method's mean error, and its root-mean-square error in a change, were: density 1% low and 5% (45 cases); Young's modulus 18% low and 21% (29 cases); index 1% high and 3% (34 cases); dielectric constant κ 3% low and 37% (76 cases); Tauc gap 13% low and 23% (31 cases, and 1 with no value). Over amorphous materials of all sorts, they were 1% high and 2% for 50 bond lengths, and 1% high and 13% for 53 coordination numbers. No formation energy or thermal conductivity was compared.", "properties": {"density": {"bar": "met", "least_change_taken_as_resolved": "12%"}, "Young's modulus": {"bar": "missed, with an error in a change of 21% (23% among films), against a bar of 11% and 64% for predicting no change", "least_change_taken_as_resolved": "26%"}, "refractive index": {"bar": "missed, with an error in a change of 4.1% among films, against a bar of 3.5% and 19% for predicting no change", "least_change_taken_as_resolved": "7%"}, "dielectric constant κ": {"bar": "missed, with an error in a change of 37% (45% among films), against a bar of 15% and 90% for predicting no change", "least_change_taken_as_resolved": "57%"}, "Tauc gap": {"bar": "missed, with an error in a change of 23%, against a bar of 9% and 39% for predicting no change", "least_change_taken_as_resolved": "26%"}, "mean bond length": {"bar": "missed, with an error in a change of 2.7% among films, against a bar of 2% and 22% for predicting no change", "least_change_taken_as_resolved": "4%"}, "mean coordination number": {"bar": "missed, with an error in a change of 13% (15% among films), against a bar of 10% and 69% for predicting no change", "least_change_taken_as_resolved": "17%"}}}, "atoms_in_the_cell": {"Al": 12, "Hf": 9, "O": 64, "Si": 14}, "density_g_per_cm3": 3.997, "youngs_modulus_gpa": 79.757, "mean_coordination": 4.543, "mean_bond_length_angstrom": 1.817, "formation_energy_ev_per_atom": -3.207, "static_dielectric_constant": 6.82, "refractive_index": 1.633, "tauc_gap_ev": 5.929, "bulk_modulus_gpa": 46.591, "shear_modulus_gpa": 32.83, "electronic_dielectric_constant": 2.621, "hse06_gap_between_levels_at_gamma_ev": 5.8, "failures": [], "structure_from_the_learned_potential": {"cubic_cell_side_angstrom": 11.174, "positions_angstrom": {"Al": [[7.08, 11.071, 1.166], [2.59, 2.373, 0.804], [6.189, 9.455, 3.172], [8.102, 6.672, 7.186], [8.76, 1.886, 8.785], [6.326, 9.61, 6.503], [8.534, 8.769, 5.277], [3.132, 6.645, 8.866], [1.631, 7.552, 3.443], [6.087, 7.993, 9.328], [2.226, 0.399, 7.616], [8.047, 0.72, 5.886]], "Hf": [[8.039, 5.139, 9.921], [2.966, 3.664, 9.2], [4.936, 1.584, 7.304], [3.034, 5.901, 5.799], [5.79, 2.781, 10.354], [10.467, 10.801, 7.326], [2.324, 10.83, 4.779], [10.946, 4.348, 8.191], [10.651, 6.588, 0.635]], "O": [[6.039, 6.59, 3.789], [3.803, 5.684, 10.212], [4.849, 8.509, 2.668], [9.567, 7.344, 6.115], [5.139, 2.154, 3.383], [2.717, 7.654, 6.848], [10.933, 9.068, 8.079], [5.638, 2.681, 5.906], [6.397, 9.566, 8.519], [1.83, 7.656, 9.398], [5.769, 7.374, 10.911], [6.691, 4.114, 4.025], [10.344, 2.557, 9.353], [2.992, 5.225, 7.784], [9.152, 7.518, 1.367], [5.882, 0.988, 9.178], [7.502, 8.292, 6.684], [0.275, 6.515, 7.628], [0.592, 2.994, 6.951], [0.981, 10.998, 6.28], [6.195, 4.789, 10.933], [8.545, 0.783, 1.083], [0.654, 0.573, 8.642], [9.483, 5.075, 0.014], [6.532, 0.23, 6.702], [9.128, 10.408, 5.881], [6.65, 10.278, 10.877], [0.918, 6.913, 4.983], [2.036, 4.317, 5.183], [7.306, 6.784, 8.845], [10.734, 1.206, 2.424], [4.85, 5.349, 5.638], [0.838, 6.98, 2.002], [3.001, 1.887, 8.198], [4.968, 3.31, 8.607], [7.711, 3.112, 9.534], [1.457, 3.018, 1.938], [10.699, 4.928, 5.931], [9.161, 1.478, 7.102], [11.158, 2.959, 4.234], [6.915, 9.565, 4.733], [9.363, 8.515, 3.781], [1.658, 2.191, 10.471], [3.505, 0.58, 6.179], [10.542, 7.369, 10.014], [1.133, 4.579, 9.503], [1.938, 9.229, 3.8], [4.649, 9.253, 6.258], [1.78, 1.149, 3.769], [4.47, 7.842, 8.56], [10.866, 0.555, 11.061], [4.583, 5.994, 1.62], [3.87, 3.179, 11.022], [9.097, 5.202, 8.198], [7.582, 1.611, 4.484], [7.419, 5.654, 5.989], [3.26, 6.734, 3.78], [3.496, 1.1, 1.557], [10.163, 9.925, 1.639], [8.401, 0.192, 9.15], [7.61, 9.521, 2.083], [6.024, 1.618, 0.855], [2.944, 10.062, 8.152], [5.732, 11.007, 2.441]], "Si": [[9.099, 8.859, 2.257], [5.039, 5.993, 0.071], [4.685, 6.949, 2.945], [0.6, 3.714, 5.496], [0.717, 2.126, 3.043], [10.947, 6.554, 6.024], [0.319, 1.496, 9.943], [0.356, 7.744, 8.811], [4.984, 1.234, 2.081], [6.295, 5.419, 4.908], [3.667, 8.822, 7.442], [6.866, 10.849, 9.416], [6.313, 2.604, 4.431], [10.05, 0.33, 1.276]]}}, "structure_relaxed_by_dft": {"cubic_cell_side_angstrom": 11.162, "positions_angstrom": {"Al": [[7.076, 11.066, 1.171], [2.589, 2.376, 0.803], [6.178, 9.439, 3.165], [8.094, 6.673, 7.197], [8.748, 1.893, 8.768], [6.314, 9.604, 6.49], [8.531, 8.757, 5.275], [3.117, 6.635, 8.842], [1.622, 7.537, 3.444], [6.063, 7.993, 9.319], [2.22, 0.407, 7.606], [8.044, 0.724, 5.871]], "Hf": [[8.03, 5.136, 9.908], [2.961, 3.667, 9.191], [4.936, 1.592, 7.304], [3.019, 5.89, 5.781], [5.784, 2.787, 10.342], [10.459, 10.802, 7.315], [2.349, 10.811, 4.788], [10.93, 4.354, 8.197], [10.638, 6.549, 0.63]], "O": [[6.027, 6.593, 3.78], [3.801, 5.667, 10.18], [4.834, 8.503, 2.651], [9.554, 7.336, 6.109], [5.137, 2.175, 3.361], [2.7, 7.639, 6.839], [10.924, 9.066, 8.064], [5.637, 2.683, 5.895], [6.363, 9.567, 8.505], [1.824, 7.646, 9.396], [5.724, 7.392, 10.904], [6.695, 4.122, 4.016], [10.331, 2.558, 9.341], [2.978, 5.213, 7.762], [9.131, 7.488, 1.348], [5.886, 0.995, 9.173], [7.498, 8.296, 6.689], [0.272, 6.513, 7.626], [0.613, 2.992, 6.972], [0.985, 10.99, 6.265], [6.186, 4.797, 10.916], [8.541, 0.793, 1.104], [0.654, 0.578, 8.631], [9.485, 5.03, 0.001], [6.534, 0.234, 6.694], [9.124, 10.402, 5.868], [6.668, 10.263, 10.865], [0.924, 6.887, 4.982], [2.037, 4.295, 5.169], [7.288, 6.788, 8.85], [10.755, 1.17, 2.432], [4.838, 5.34, 5.624], [0.821, 6.947, 2.014], [3.004, 1.882, 8.199], [4.967, 3.312, 8.595], [7.703, 3.118, 9.516], [1.459, 3.016, 1.946], [10.69, 4.914, 5.936], [9.147, 1.493, 7.084], [11.137, 2.931, 4.247], [6.906, 9.552, 4.726], [9.346, 8.487, 3.773], [1.652, 2.201, 10.461], [3.524, 0.577, 6.18], [10.512, 7.358, 10.003], [1.134, 4.593, 9.508], [1.928, 9.209, 3.821], [4.638, 9.236, 6.232], [1.814, 1.157, 3.784], [4.459, 7.825, 8.534], [10.853, 0.547, 11.047], [4.565, 5.974, 1.617], [3.873, 3.179, 11.016], [9.083, 5.217, 8.183], [7.575, 1.607, 4.465], [7.405, 5.664, 5.992], [3.251, 6.725, 3.774], [3.489, 1.093, 1.545], [10.147, 9.898, 1.628], [8.407, 0.192, 9.128], [7.597, 9.506, 2.08], [6.021, 1.599, 0.843], [2.939, 10.053, 8.135], [5.726, 10.998, 2.452]], "Si": [[9.085, 8.83, 2.244], [5.024, 5.99, 0.065], [4.669, 6.942, 2.935], [0.601, 3.695, 5.503], [0.73, 2.113, 3.054], [10.933, 6.542, 6.024], [0.314, 1.497, 9.936], [0.35, 7.742, 8.805], [4.976, 1.233, 2.074], [6.288, 5.422, 4.904], [3.655, 8.811, 7.424], [6.868, 10.838, 9.4], [6.311, 2.61, 4.419], [10.046, 0.32, 1.279]]}}, "run_times": ["melt and quench on the learned potential PET-MAD-S 1.6 (with VASP's single points, to correct its pressure), 6 runs (97 to 102 atoms): 4,278 to 4,671 s each on 4 vCPUs (AMD EPYC).", "r²SCAN+rVV10 relaxation in VASP, 6 runs (97 to 102 atoms): 226 to 598 s each on 16 vCPUs (AMD EPYC, Intel Xeon).", "r²SCAN response to a field in VASP, 4 runs (99 to 102 atoms): 719 to 2,348 s each on 16 vCPUs (AMD EPYC, Intel Xeon).", "r²SCAN+rVV10 force constants in VASP, 4 runs (99 to 102 atoms): 577 to 912 s each on 16 vCPUs (AMD EPYC).", "r²SCAN+rVV10 elastic constants in VASP, 6 runs (97 to 102 atoms): 557 to 1,780 s each on 16 vCPUs (AMD EPYC, Intel Xeon).", "HSE06 levels in VASP, 4 runs (99 to 102 atoms): 119 to 244 s each on 16 vCPUs (AMD EPYC, Intel Xeon).", "r²SCAN optical spectrum in VASP, 4 runs (99 to 102 atoms): 475 to 1,101 s each on 16 vCPUs (AMD EPYC, Intel Xeon)."]}